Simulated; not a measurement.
{"formula": "Cs2RbMgF6", "space_group": "Fm-3m", "property": "effective masses", "method": {"name": "r²SCAN without spin–orbit coupling or phonons, as the bare bands' conductivity masses, averaged over each edge's carriers at 300 K", "program": "The DFT code and BoltzTraP2 26.3.1", "known_error": "Our tests don't cover masses that fail their checks, or that are from a gap under 0.1 eV."}, "notes": ["Values are capped at 50 mₑ. A heavier mass is only rough, and the interpolation's noise can make it far too light.", "The remaining notes are on the crystal's structure and ground state.", "By the formula's charges, its anions' p bands have holes, which r²SCAN tends to spread too far. A real crystal would probably trap those, on single anions or between two, and so have a wider gap.", "r²SCAN can choose the wrong magnetic order, or give one to a crystal that really has none."], "caution": "Some of these results are doubtful; see the notes after them.", "values": {"electron_mass_mₑ": null, "hole_mass_mₑ": null}, "structure": {"cell": {"a": 9.276}, "sites": [["Cs", "8c", 0.25, 0.25, 0.25], ["Rb", "4a", 0, 0, 0], ["Mg", "4b", 0.5, 0.5, 0.5], ["F", "24e", 0.2879, 0, 0]], "relaxed_in": "r²SCAN", "starting_structure": "a calculated one from the Alexandria database"}, "ground_state": {"method": "r²SCAN", "program": "dft", "energy_above_hull_meV_per_atom": 67, "magnetic_order": "antiferromagnetic", "kind_of_order_is_decided_in_this_method": false}, "notes_on_the_results": {"notes": ["Carrier masses, by BoltzTraP2 on the DFT code's bands in r²SCAN without spin–orbit coupling, whose gap is 0.09 eV. They are averaged over the carriers in all of a band edge's valleys at 300 K, with one relaxation time, and over magnetic domains. The figures in these notes are only a guide, and aren't given as values.", "Electrons: 120 mₑ in all directions. Their density-of-states mass, with all bands and valleys, is 24.7 mₑ. At the edge's own wavevector, the next band of its spin lies 9.01 eV higher. Among the states within 0.1 eV of the edge, that vertical distance falls to about 7.39 eV.", "Holes: 34.3 mₑ in all directions. Their density-of-states mass, with all bands and valleys, is 22.3 mₑ. Two bands of one spin meet at the edge, to within 5 meV.", "The magnetic cell is twice as large as the crystal's primitive cell. That folds the bands, so the next band can be the same one, brought from another wavevector.", "With a gap under 0.1 eV the masses are unsure, since a slight error in the levels could close it, or change a light mass greatly.", "The remaining notes are on the crystal's structure and ground state.", "The magnetic order is undecided, since the lowest states are too close to rank with confidence.", "In its magnetic order, a distortion strains the crystal by up to 0.7%, which is averaged out in the structure that is given."]}, "run_times": {"this_property": ["r²SCAN single point with band energies, 5 runs (20 atoms, 256 k-points, spin-polarised): from 12 s (bands at 1 k-point) to 87 s (bands at 320 k-points) on 16 vCPUs (Intel Xeon), summing to 4.4 min.", "BoltzTraP2, band interpolation and Boltzmann transport (20 atoms, 26 bands, 28 irreducible k-points): 7 s on 4 vCPUs (Intel Xeon).", "Together these used 70 vCPU-minutes."]}}